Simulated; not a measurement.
{"reaction": "Zr(OtBu)4 → Zr(OH)(OtBu)3 + Me2C=CH2", "what": "Loss of an alkene from OtBu in tetrakis(tert-butoxo)zirconium, in the gas", "ligands": {"OtBu": "tert-butoxo", "OH": "hydroxo"}, "about": "Each species is calculated as one uncharged molecule in vacuum, in its lowest form found, whatever its form in a real solid, liquid or vapour. Molecules are chosen to fill series, and some have never been made.", "series": ["Loss of an alkene from OtBu in M(OtBu)4, in the gas", "Loss of an alkene from X in ZrX4, in the gas", "Loss of an alkene from OtBu in Zr(OtBu)3Z, in the gas", "Loss of an alkene from OtBu in Zr(OtBu)Z3, in the gas"], "method": {"program": "The DFT code, in Gaussian basis sets, with all electrons and scalar relativity (X2C).", "structures": "Shapes, conformers and spins were searched with the learned potential OrbMol-v2. The lowest few of each spin were then relaxed in PBE0-D3(BJ), which also gave the harmonic vibrations. That used x2c-TZVPPall on C and H, and the energies' basis on other atoms.", "energies": "Single points on those structures, each with a search for lower electronic states, in x2c-TZVPPall (quadruple zeta from K on) with added diffuse functions, and with no counterpoise correction. Open shells are unrestricted, and so is a singlet where that lowers it. Each species has the spin that is lowest in ωB97M-V, which is the main method. ωB97M(2) is a double hybrid.", "thermal_terms": "An ideal gas at 1 bar, of rigid rotors with PBE0-D3(BJ)'s unscaled harmonic vibrations. The entropy of modes under about 100 cm⁻¹ is damped by Grimme's formula. Only one conformer counts, so entropies and free energies of floppy molecules are rough. All the methods share these terms, and the spin–orbit shift.", "charges_and_bond_orders": "Intrinsic charges and spin populations come from the DFT code's own form of intrinsic atomic orbitals, and bond orders are Wiberg–Mayer indices in similar orbitals.", "spin_orbit_coupling": "Its shift is that of self-consistent two-component PBE0, in a triple-zeta basis with spin–orbit core potentials on heavy atoms. A light degenerate radical has its first-order lowering instead, and a free F, Cl or Br atom has its hydride's shift plus that lowering (an atom's from the DFT code's built-in PBE atom)."}, "check_against_measurements": "This kind of step is unchecked, as the check had no such case. On 16 measured enthalpies of reductive elimination (of H2, CH4, SiH4 or a halogen, mostly from groups 13 and 14), ωB97M-V is off by a mean of 11 kJ/mol (3.7%), and passes the marks that were set beforehand.", "check_of_the_search": "Of 139 random reactions that were searched again, with 2.5 times the effort and other random starts, 0 of 263 species and 2 of 32 saddles came out over 4 kJ/mol lower. The largest fall in a barrier was 41 kJ/mol (13%). The reaction enthalpies moved by a mean of 0.1 kJ/mol (0.04%). That leaves out 1 whose repeat hadn't ended.", "products_less_reactants": {"enthalpy_at_298_K_kJ_per_mol": {"ωB97M-V": 73.6, "PBE0-D3(BJ)": 79.9, "r²SCAN-D4": 76.2, "ωB97M(2)": 78.4}, "agreement": "The 4 values agree on its sign. They span 6 kJ/mol, or 9% of ωB97M-V's.", "its_parts_kJ_per_mol": {"ωB97M-V electronic energy": 84.6, "spin–orbit shift": 0.0, "PBE0-D3(BJ) zero-point energy": -13.8, "heating to 298 K": 2.8}, "PBE0-D3(BJ)_entropy_at_298_K_J_per_mol_K": 186, "ωB97M-V_Gibbs_energy_at_1_bar_kJ_per_mol": {"298 K": 18, "500 K": -22, "700 K": -62}, "D3(BJ)_dispersion's_part_of_PBE0's_value_kJ_per_mol": 14.5}, "barrier": {"path": "One step, in the reactant's spin, in which a hydrogen moves from the alkyl group's second carbon to the ligand's donor atom, whose bond to that group breaks. No other mechanism was searched, and one may be faster.", "search": "It's the lowest found in 48 tries with the learned potential OrbMol-v2, refined in PBE0-D3(BJ). It was followed downhill to both sides in PBE0-D3(BJ) too.", "check_against_measurements": "This kind of step is unchecked, as the check had no such case. A check on 9 measured activation energies (of β-hydride elimination from alkyls of B, Al and Ga, and of the decay of SiH4, Si2H6 and GeH4) missed its marks, as only 5 gave a saddle in PBE0. With ωB97M-V added for such saddles, 9 of the same cases give one, and ωB97M-V is off by a mean of 10 kJ/mol (6.3%), and most on Si2H6, whose saddle lies under its products. Its changes between like molecules are 83% off, and too few are clear for a verdict.", "from_the_separate_reactants_to_the_saddle_without_tunnelling": {"enthalpy_at_298_K_kJ_per_mol": {"ωB97M-V": 251.7, "PBE0-D3(BJ)": 245.9, "r²SCAN-D4": 226.4, "ωB97M(2)": 252.7}, "agreement": "The 4 values agree on its sign. They span 26 kJ/mol, or 10% of ωB97M-V's.", "its_parts_kJ_per_mol": {"ωB97M-V electronic energy": 270.4, "spin–orbit shift": 0.0, "PBE0-D3(BJ) zero-point energy": -18.2, "heating to 298 K": -0.4}, "PBE0-D3(BJ)_entropy_at_298_K_J_per_mol_K": -9, "ωB97M-V_Gibbs_energy_at_1_bar_kJ_per_mol": {"298 K": 254, "500 K": 256, "700 K": 257}, "D3(BJ)_dispersion's_part_of_PBE0's_value_kJ_per_mol": -8.6}, "saddle_in_PBE0-D3(BJ)": {"imaginary_wavenumber_cm⁻¹": 1396, "breaking": [{"bond": "C–H", "length_Å": 1.233, "order": 0.53}, {"bond": "O–C", "length_Å": 2.21, "order": 0.23}], "forming": [{"bond": "O–H", "length_Å": 1.46, "order": 0.23}], "moving_hydrogen's_intrinsic_charge_e": 0.33, "centre's_intrinsic_charge_e": 1.54, "atoms_Å": "Zr 0.000 0.000 0.000; C -2.049 1.333 2.977; C -2.424 -0.075 2.732; C -3.375 -0.354 1.634; C -2.087 -1.086 3.663; O -0.577 -0.661 1.670; H -2.902 1.804 3.482; H -1.870 1.862 2.041; H -1.184 1.408 3.633; H -4.377 -0.121 2.018; H -3.362 -1.404 1.351; H -3.186 0.280 0.769; H -1.126 -1.220 2.902; H -2.678 -1.995 3.647; H -1.722 -0.767 4.633; C -0.592 2.373 -2.462; C -1.478 2.560 -1.235; C -1.196 3.908 -0.584; C -2.946 2.455 -1.628; O -1.200 1.550 -0.298; H -0.785 3.139 -3.216; H 0.462 2.433 -2.179; H -0.773 1.395 -2.913; H -1.820 4.035 0.304; H -1.402 4.733 -1.270; H -0.150 3.963 -0.279; H -3.146 1.476 -2.069; H -3.580 2.572 -0.746; H -3.222 3.224 -2.353; C 0.302 -3.531 -2.017; C -0.778 -2.457 -2.063; C -2.038 -2.944 -1.356; C -1.093 -2.083 -3.507; O -0.303 -1.317 -1.408; H 0.533 -3.784 -0.980; H -0.018 -4.438 -2.533; H 1.213 -3.163 -2.491; H -1.814 -3.167 -0.311; H -2.806 -2.168 -1.387; H -2.438 -3.844 -1.827; H -1.466 -2.943 -4.068; H -1.850 -1.297 -3.533; H -0.194 -1.709 -4.000; C 3.243 1.628 1.643; C 3.183 0.944 0.283; C 4.051 -0.309 0.281; C 3.632 1.902 -0.813; O 1.860 0.571 0.028; H 4.262 1.935 1.890; H 2.606 2.515 1.644; H 2.887 0.948 2.419; H 3.976 -0.813 -0.684; H 5.099 -0.065 0.466; H 3.712 -0.999 1.056; H 3.558 1.416 -1.788; H 4.665 2.223 -0.661; H 2.993 2.787 -0.821"}}, "rates": {"method": "Transition-state theory for this one path, with no tunnelling or recrossing. It's capped where the step or its reverse would outrun the collisions of hard spheres 5 Å across. It's the forward rate alone, in the high-pressure limit, so a small molecule at a reactor's pressure can be far slower, and a surface far faster. The rates aren't checked against measurements, and an error of 10 kJ/mol changes one 8-fold at 300 °C. The methods share their entropies, whose error can be tenfold too, and isn't in the spread.", "200 °C": {"log10_of_the_rate_per_s": {"ωB97M-V": -15.2, "PBE0-D3(BJ)": -14.6, "r²SCAN-D4": -12.4, "ωB97M(2)": -15.3}, "spread_across_methods_in_powers_of_ten": 2.9, "in_ωB97M-V": {"set_by": "the saddle", "ΔH_kJ_per_mol": 252, "log10_of_the_prefactor_of_exp(−ΔH/RT)_per_s": 12.6}}, "300 °C": {"log10_of_the_rate_per_s": {"ωB97M-V": -10.3, "PBE0-D3(BJ)": -9.7, "r²SCAN-D4": -8.0, "ωB97M(2)": -10.4}, "spread_across_methods_in_powers_of_ten": 2.4, "in_ωB97M-V": {"set_by": "the saddle", "ΔH_kJ_per_mol": 252, "log10_of_the_prefactor_of_exp(−ΔH/RT)_per_s": 12.7}}, "400 °C": {"log10_of_the_rate_per_s": {"ωB97M-V": -6.8, "PBE0-D3(BJ)": -6.3, "r²SCAN-D4": -4.8, "ωB97M(2)": -6.9}, "spread_across_methods_in_powers_of_ten": 2.0, "in_ωB97M-V": {"set_by": "the saddle", "ΔH_kJ_per_mol": 252, "log10_of_the_prefactor_of_exp(−ΔH/RT)_per_s": 12.8}}}, "species": [{"species": "Zr(OtBu)4", "name": "tetrakis(tert-butoxo)zirconium", "formula": "C16H36O4Zr", "spin": "singlet", "starts_relaxed": {"by the learned potential": 48, "by DFT, until clearly higher": 2}, "in_PBE0-D3(BJ)": {"bonds_to_the_centre": [{"ligand": "OtBu", "count": 4, "distances_Å": {"Zr–O": 1.925}, "bond_order": 0.95, "relaxed_force_constant_N_per_m": 375, "ligand's_intrinsic_charge_e": -0.39}], "angles_degrees": {"O–Zr–O": [109, 110]}, "centre's_charge_e": {"intrinsic": 1.57, "Bader": 2.64}, "dipole_moment_D": 0.11, "highest_filled_level_eV": -7.36, "orbital_gap_eV": 7.01, "zero_point_energy_kJ_per_mol": 1315.2, "entropy_at_298_K_J_per_mol_K": 830, "strongest_harmonic_infrared_bands_[cm⁻¹,km/mol]": [[541, 213], [1068, 1450], [1227, 1169], [3046, 225], [3132, 631]], "atoms_Å": "Zr 0.000 0.000 0.000; C -2.573 0.757 3.046; C -1.778 -0.510 2.765; C -2.715 -1.685 2.515; C -0.833 -0.816 3.919; O -1.012 -0.303 1.610; H -3.195 0.643 3.937; H -3.220 0.990 2.199; H -1.896 1.599 3.202; H -3.331 -1.891 3.392; H -2.139 -2.580 2.276; H -3.374 -1.466 1.672; H -0.249 -1.712 3.699; H -1.384 -0.980 4.847; H -0.141 0.015 4.068; C -1.108 2.570 -2.963; C -1.022 2.807 -1.461; C 0.007 3.885 -1.148; C -2.385 3.189 -0.900; O -0.612 1.615 -0.849; H -1.434 3.471 -3.486; H -0.132 2.276 -3.353; H -1.817 1.768 -3.176; H 0.080 4.032 -0.069; H -0.265 4.836 -1.610; H 0.989 3.586 -1.519; H -3.111 2.401 -1.110; H -2.322 3.317 0.182; H -2.745 4.120 -1.341; C -1.286 -3.599 -1.440; C -0.394 -2.553 -2.095; C -1.039 -2.022 -3.368; C 0.982 -3.133 -2.393; O -0.239 -1.484 -1.202; H -2.259 -3.165 -1.199; H -1.441 -4.454 -2.101; H -0.831 -3.954 -0.514; H -2.013 -1.584 -3.142; H -0.410 -1.248 -3.813; H -1.179 -2.819 -4.101; H 0.913 -3.973 -3.088; H 1.624 -2.369 -2.834; H 1.449 -3.483 -1.471; C 3.471 0.103 2.177; C 3.229 0.372 0.698; C 4.028 -0.600 -0.161; C 3.589 1.811 0.351; O 1.867 0.181 0.431; H 4.522 0.240 2.436; H 2.872 0.783 2.785; H 3.183 -0.921 2.424; H 3.828 -0.418 -1.218; H 5.100 -0.491 0.014; H 3.741 -1.627 0.070; H 3.387 2.004 -0.705; H 4.645 2.011 0.544; H 2.990 2.502 0.946"}}, {"species": "Zr(OH)(OtBu)3", "name": "tris(tert-butoxo)(hydroxo)zirconium", "formula": "C12H28O4Zr", "spin": "singlet", "starts_relaxed": {"by the learned potential": 48, "by DFT, until clearly higher": 2}, "in_PBE0-D3(BJ)": {"bonds_to_the_centre": [{"ligand": "OH", "count": 1, "distances_Å": {"Zr–O": 1.948}, "bond_order": 0.93, "relaxed_force_constant_N_per_m": 228, "ligand's_intrinsic_charge_e": -0.45}, {"ligand": "OtBu", "count": 3, "distances_Å": {"Zr–O": 1.922}, "bond_order": 0.97, "relaxed_force_constant_N_per_m": 358, "ligand's_intrinsic_charge_e": -0.39}], "angles_degrees": {"O–Zr–O": [108, 109, 110, 111]}, "centre's_charge_e": {"intrinsic": 1.61, "Bader": 2.65}, "dipole_moment_D": 1.05, "highest_filled_level_eV": -7.43, "orbital_gap_eV": 7.08, "zero_point_energy_kJ_per_mol": 1018.1, "entropy_at_298_K_J_per_mol_K": 727, "strongest_harmonic_infrared_bands_[cm⁻¹,km/mol]": [[669, 219], [1062, 922], [1224, 652], [1266, 221], [3134, 367]], "atoms_Å": "Zr 0.000 0.000 0.000; O 0.456 -1.237 -1.434; H 0.349 -1.664 -2.277; C 3.434 0.485 2.142; C 2.096 -0.105 2.564; C 1.421 0.788 3.596; C 2.279 -1.512 3.114; O 1.270 -0.180 1.431; H 3.288 1.483 1.723; H 4.115 0.562 2.991; H 3.898 -0.144 1.380; H 2.026 0.872 4.501; H 1.272 1.790 3.187; H 0.446 0.379 3.869; H 1.312 -1.935 3.393; H 2.731 -2.155 2.357; H 2.923 -1.508 3.996; C 1.236 3.773 0.003; C 0.067 3.211 -0.794; C -1.250 3.786 -0.289; C 0.243 3.502 -2.278; O 0.039 1.819 -0.619; H 1.301 4.858 -0.106; H 1.116 3.539 1.063; H 2.173 3.333 -0.342; H -1.378 3.556 0.771; H -2.086 3.351 -0.839; H -1.279 4.870 -0.413; H 0.273 4.577 -2.466; H 1.172 3.060 -2.640; H -0.585 3.074 -2.846; C -3.941 0.597 0.760; C -2.987 -0.425 1.365; C -3.537 -1.835 1.200; C -2.739 -0.118 2.836; O -1.763 -0.346 0.683; H -4.911 0.573 1.261; H -3.525 1.601 0.856; H -4.092 0.386 -0.300; H -4.495 -1.945 1.711; H -2.837 -2.563 1.614; H -3.680 -2.061 0.142; H -3.665 -0.174 3.411; H -2.323 0.886 2.946; H -2.027 -0.833 3.253"}}, {"species": "Me2C=CH2", "name": "isobutene", "formula": "C4H8", "smiles": "C=C(C)C", "spin": "singlet"}], "run_times": ["search over shapes, conformers and spins, with the learned potential OrbMol-v2, 3 runs (12 to 57 atoms): 18 to 752 s each on 4 vCPUs (AMD EPYC, Intel Xeon).", "PBE0-D3(BJ) relaxations and vibrations, in the DFT code (57 atoms): 741 s on 32 vCPUs (AMD EPYC).", "single points in four functionals, with PBE0's charges and bond orders, in the DFT code, 2 runs (57 atoms): 387 to 398 s each on 32 vCPUs (AMD EPYC).", "PBE0-D3(BJ) relaxations and vibrations, in the DFT code (45 atoms): 1,098 s on 16 vCPUs (AMD EPYC).", "single points in four functionals, with PBE0's charges and bond orders, in the DFT code (45 atoms): 371 s on 16 vCPUs (AMD EPYC).", "PBE0-D3(BJ) relaxations and vibrations, in the DFT code (12 atoms): 16 s on 4 vCPUs (AMD EPYC).", "single points in four functionals, with PBE0's charges and bond orders, in the DFT code (12 atoms): 53 s on 4 vCPUs (AMD EPYC).", "PBE0 single points without and with spin–orbit coupling, in the DFT code, 3 runs (45 to 57 atoms): 44 to 76 s each on 16 vCPUs (AMD EPYC).", "PBE0 single points without and with spin–orbit coupling, in the DFT code (12 atoms): 4 s on 4 vCPUs (AMD EPYC).", "search for the saddle point, with the learned potential OrbMol-v2 (57 atoms): 3,375 s on 4 vCPUs (AMD EPYC).", "PBE0-D3(BJ) saddle search and vibrations, in the DFT code (57 atoms): 1,521 s on 32 vCPUs (AMD EPYC)."]}